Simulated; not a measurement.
{"formula": "MgAu3Al", "space_group": "Pmmm", "property": "Mössbauer parameters", "of": {"nucleus": "197Au"}, "method": {"name": "r²SCAN", "program": "dft", "known_error": "Those of linear gold(I) were 11 to 38% too small, and those of square-planar gold(III) up to 1.9 mm/s off, most of all where the measured one is near zero."}, "notes": ["Spin–orbit coupling is left out, which can move the gradients at and beside Au. In our tests it moved some heavy elements' by next to nothing, and Bi's in Bi₂Se₃ by over half.", "The line was fitted to shifts from −1.47 to +2.45 mm/s, so one outside that range may be further off."], "structure": {"cell": {"a": 3.148, "b": 4.16, "c": 6.909}, "sites": [["Mg", "1a", 0, 0, 0], ["Au", "1d", 0.5, 0, 0.5], ["Au", "2t", 0.5, 0.5, 0.1957], ["Al", "1g", 0, 0.5, 0.5]], "relaxed_in": "r²SCAN", "starting_structure": "a calculated one from the Alexandria database"}, "values": {"sites": {"Au1": {"isomer_shift_mm_per_s": null, "quadrupole_splitting_mm_per_s": -1.19, "Vzz_1e21_V_per_m2": -10.9, "asymmetry": 0.44, "Vzz_axis": "along b"}, "Au2": {"isomer_shift_mm_per_s": null, "quadrupole_splitting_mm_per_s": -2.14, "Vzz_1e21_V_per_m2": -19.9, "asymmetry": 0.29, "Vzz_axis": "along c (towards a neighbouring Au)"}}}, "ground_state": {"method": "r²SCAN", "program": "dft", "energy_above_hull_meV_per_atom": 57, "magnetic_order": "none"}, "notes_on_the_results": {"notes": ["The parameters are for atoms at rest. Velocities are for the γ ray of 77.3 keV. The splitting has the sign of eQVzz, for the ground level's tabulated quadrupole moment Q of +547 mb (Stone, IAEA, INDC(NDS)-0833, 2021). A site's number counts its element's sites in the structure's order.", "At Au1 the isomer shift comes out as +3.10 mm/s.", "At Au2 the isomer shift comes out as +3.77 mm/s.", "By Löwdin's projections in the DFT code, Au1's d orbitals hold 9.67 electrons, and dxy + dx²−y² − (dxz + dyz)/2 − dz² is +0.08, with z along the axis of Vzz; Au2's d orbitals hold 9.73 electrons, and dxy + dx²−y² − (dxz + dyz)/2 − dz² is +0.07, with z along the axis of Vzz. These counts move charge from anions to cations, so they compare only between sites with like neighbours, and to about 0.03 electron. A positive imbalance makes Vzz more positive, but uneven p orbitals, which aren't counted, often outweigh it.", "The isomer shift is against a source in Pt, from the density at the nucleus by a straight line that is fitted to the measured shifts of 12 sites. It misses those by nearly a fifth of their range, so the shift isn't given as a value."]}, "run_times": {"this_property": ["r²SCAN single point with electric field gradients (5 atoms, 4,256 k-points): 97 s on 4 vCPUs (Intel Xeon).", "r²SCAN single point with electric field gradients on a coarser k-mesh as a check (5 atoms, 2,080 k-points): 16 s on 4 vCPUs (Intel Xeon).", "r²SCAN single point (5 atoms, 936 k-points): 15 s on 4 vCPUs (AMD EPYC).", "Together these used 8.5 vCPU-minutes."]}}